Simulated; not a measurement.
{"material": "amorphous Si₄₉Ta₄₁Ti₁₀ oxide", "family": "silicate, aluminate and oxynitride glasses", "design": {"Al": 0, "Mg": 0, "Sr": 0, "La": 0, "Y": 0, "Sc": 0, "Ta": 41, "Ti": 10, "nitrogen": 0}, "nominal_atomic_percent": {"Si": 15.29, "Ta": 12.79, "Ti": 3.12, "O": 68.8}, "method": "A learned potential (a NEP fitted to r²SCAN) cooled 16 melts of about 399 atoms from 3609 K at 7 K/ps in LAMMPS. Anions were kept from pairing in the melts, and any percentage of N in the name is of the anions. The densities and neighbours are the potential's, at 300 K, over the 16 that stayed amorphous. The mean coordination counts the anions around a cation, which lie within 2.1 Å of Si, 2.6 Å of Ta and 2.55 Å of Ti. The neighbours are counted in the same way. The rest are means over small cells, which the potential quenched faster. r²SCAN in the DFT code relaxed the atoms without spin, in a cell whose volume the potential had set, and HSE06 was run on the result. A gap lies between a cell's highest filled and lowest empty levels at Γ, so tail and defect states count. The formation energy is from the elements' crystals and O₂ and N₂ molecules, with no correction. The quench is many orders of magnitude faster than any real melt's, and the glass has no hydrogen or pores, so a deposited film may be denser or lighter. This composition may crystallise or unmix when it is really melted.", "check_against_measurements": {"summary": "This method's density was compared with 56 measurements on bulk silicate, aluminate and oxynitride glasses, of which 23 were new after the potential's last refit. It was 4% low on average and 11% low at worst, in the only glass with Ta, and a change between two glasses was off by 3.7% (root mean square). Only one glass had Ti, and every one with nitrogen also had Mg, Sr, Sc, Y or La. The number density is the same quantity over the known mean mass, so it has the same errors. No deposited film was compared, and nor was any gap, formation energy or coordination number.", "properties": {"density": {"bar": "met", "least_change_taken_as_resolved": "8%"}, "number density": {"bar": "met", "least_change_taken_as_resolved": "8%"}}}, "density_g_per_cm3": {"mean": 4.209, "standard_error": 0.033}, "atoms_per_nm3": {"mean": 63.427, "standard_error": 0.46}, "mean_coordination": {"mean": 4.572, "standard_error": 0.011}, "formation_energy_ev_per_atom": {"mean": -2.952, "standard_error": 0.003}, "r2scan_gap_ev": {"mean": 3.701, "standard_error": 0.098}, "hse06_gap_ev": {"mean": 4.941, "standard_error": 0.08}, "each_glass_density_g_per_cm3": [4.201, 4.382, 4.049, 4.032, 3.936, 4.288, 4.179, 4.448, 4.171, 4.19, 4.265, 4.228, 4.244, 4.126, 4.266, 4.335], "neighbours": {"Si": {"O": {"number": 4.0, "distance_angstrom": 1.625}}, "Ta": {"O": {"number": 5.26, "distance_angstrom": 1.96}}, "Ti": {"O": {"number": 4.548, "distance_angstrom": 1.885}}}, "small_cells": {"asked": 6, "relaxed": 6, "with_hse06": 6, "whose_relaxation_ended_early": 0, "with_crystalline_order": 0}, "run_times": ["a learned potential's quench at 7 K/ps in LAMMPS, 4 melts to a run, 4 runs (397 to 401 atoms): 3,342 to 3,655 s each on 4 vCPUs (AMD EPYC).", "a learned potential's quench of 6 small cells in LAMMPS (80 atoms): 158 s on 4 vCPUs (AMD EPYC).", "r²SCAN relaxation, 6 runs (77 to 80 atoms): 64 to 141 s each on 16 vCPUs (Intel Xeon).", "r²SCAN single point, 6 runs (77 to 80 atoms): 7 to 19 s each on 16 vCPUs (Intel Xeon).", "HSE06 single point, 6 runs (77 to 80 atoms): 27 to 35 s each on 16 vCPUs (Intel Xeon)."]}